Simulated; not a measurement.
{"formula": "Ge(SeO3)2", "space_group": "P2_1/c", "property": "point defect", "of": {"defect": "Ga on Ge's site"}, "method": {"name": "HSE06 supercell at one k-point, with the atoms held where r²SCAN left them after a search in PBEsol, and corrected for its size", "program": "VASP 6.6.1, with our DFT code for the band gap and the permittivities, and pydefect 0.10.1 for the correction", "known_error": "Only two deep acceptors' levels were checked, which were 0.06 and 0.13 eV deeper than measured; it binds localised holes less deeply than our study in r²SCAN, by up to 2 eV in the widest gaps."}, "notes": ["Charges from +3 to −1 were calculated, in a supercell of 72 atoms whose images lie 10.1 Å apart. There, at one mean-value k-point, away from Γ, VASP relaxed 17 defect structures with PBEsol, and then, with r²SCAN, the best at each charge that the defect held. A relaxation stops, often at its first step in the second functional, once it is predicted to gain under 4 meV more in the first or 8 meV in the second, and that gain is counted. One that runs out of steps may have up to 50 meV left. The size correction (after Kumagai and Oba) uses a static permittivity of 6.4 to 8.9 by axis.", "No charge more negative than −1 was calculated, so any level at which this Ga takes electrons into its own s shell is missing. Only the nearest neighbours are listed, so longer bonds may be left out.", "The remaining notes are on the crystal's structure and ground state.", "The gap in r²SCAN is typically 20 to 30% too narrow, by our tests."], "caution": "Some of these results are doubtful; see the notes after them.", "values": {"host_band_gap_eV": 5.83, "stable_charges": null, "transition_levels": [{"charges": "+2/0", "above_valence_band_eV": null, "below_conduction_band_eV": null}, {"charges": "0/-1", "above_valence_band_eV": 0.7, "below_conduction_band_eV": 5.13}]}, "structure": {"cell": {"a": 5.067, "b": 6.879, "c": 8.83, "beta": 124.1}, "sites": [["Ge", "2a", 0, 0, 0], ["Se", "4e", 0.3106, 0.1727, 0.7964], ["O", "4e", 0.1951, 0.0891, 0.242], ["O", "4e", 0.2882, 0.7128, 0.5872], ["O", "4e", 0.2839, 0.1604, 0.9828]], "relaxed_in": "r²SCAN", "starting_structure": "a calculated one from the Materials Project"}, "ground_state": {"method": "r²SCAN", "program": "our DFT code", "energy_above_hull_meV_per_atom": 0, "magnetic_order": "none"}, "notes_on_the_results": {"notes": ["VASP then ran HSE06 on four of the defect's structures and on the perfect cell, with the atoms held. Those are the states that were stable in r²SCAN or might become so, and the hybrid hasn't tested any other charge. The valence-band top is the perfect cell's highest level, moved by r²SCAN's step from its k-point to the true top, and the gap of 5.8 eV is HSE06's by our DFT code.", "The study in r²SCAN has these doubts. The closed shell at a charge of +1 came out unstable beside a stable open one, from whose structure it wasn't started. So a lower form or spin of it may have been missed, and its energy and levels aren't settled. By this method a hole also traps itself in the perfect crystal, by 0.59 eV, so no more than the rest of its depth binds it to the defect. The hybrid ran only on its structures, so a level beside a charge of +1 isn't settled here either.", "As the Fermi level rises through the gap, the defect's charge seems to go from +2 to 0, then −1. (+2/0) isn't settled, and came out 0.63 eV above the valence-band top and 5.20 eV below the conduction-band bottom. It takes more than one electron at once (negative U), and there the charge +1 lies 0.36 eV higher. (0/−1) lies 0.70 eV above the valence-band top and 5.13 eV below the conduction-band bottom.", "Counting from the valence-band top, the study from r²SCAN's energies, in the same gap, has (+2/0) unsettled at 0.25 eV; (0/−1) at 1.38 eV. That study's energy at a charge of 0 isn't plain r²SCAN's, whose self-interaction tends to spread a carrier. The trapped hole's energy is taken from its orbital, as calculated in the same structure without that carrier. Not all of that study's levels are settled.", "At a charge of −1, it has 6 O at 1.96 Å, where Ge had 6 O at 1.89 Å. At a charge of 0, with one unpaired electron and 71% of the atoms' spin on one O, it has 6 O at 1.92 to 2.10 Å, where Ge had 6 O at 1.89 Å. At a charge of +2, with one unpaired electron and 95% of the atoms' spin on two O, it has 6 O at 1.86 to 2.20 Å, where Ge had 6 O at 1.89 Å, and lies 0.4 Å off the site, and 2 Se atoms have moved 0.7 to 0.8 Å away from the defect's site, and two O have formed a bond of 1.36 Å.", "At a charge of +2, HSE06 leaves a force of 1.8 eV/Å, net of any in the perfect cell, on an atom, so that state might gain up to some tenths of an eV by relaxing. With self-interaction taken out, the study in r²SCAN traps a hole 1.38 eV from the valence-band top, at a charge of 0. Methods can differ by half an eV or more on such a carrier, even on one structure.", "HSE06 often makes so wide a gap too narrow, by a few tenths of an eV or, in the widest, by over 2 eV, so levels may lie further from one edge or both than is given, and one just inside the true gap may be missed."]}, "run_times": {"this_property": ["Our DFT code, r²SCAN single point (18 atoms, 40 k-points): 8 s on 4 vCPUs (AMD EPYC).", "Our DFT code, HSE06 single point with band energies (18 atoms, 24 k-points, bands at 5 k-points): 74 s on 16 vCPUs (AMD EPYC).", "Our DFT code, r²SCAN single point with band energies (18 atoms, 72 k-points, bands at 4 k-points): 12 s on 4 vCPUs (AMD EPYC).", "Our DFT code, r²SCAN DFPT Γ-point phonons, permittivity and Born charges with their ground state (18 atoms, 40 k-points, further k-points of its own for the field's response): 30 s on 16 vCPUs (AMD EPYC).", "pydefect, finite-size charge corrections, 29 runs: 2 to 5 s each on 4 vCPUs, summing to 97 s.", "Its runs, timed or not, include those on the perfect crystal, and the semilocal search for the defect's structures."]}}